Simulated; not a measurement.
{"formula": "Ge3SbSe6", "space_group": "P2_1/m", "property": "surface energy and work function", "of": {"face": "(0 0 1)", "terminations": ["Se, with Ge at 0.68 Å and Se at 1.08 Å beneath it as cut", "Se, with Se at 0.81 Å and Ge at 1.11 Å beneath it as cut"]}, "method": {"name": "r²SCAN+rVV10 on a slab", "program": "dft", "known_error": "In our r²SCAN tests, work functions were 0.2 eV too low on average and up to 0.7 (37 faces of 16 crystals), and five elements' mean surface energies within 21% of measurement; compounds' are untested."}, "notes": ["The surface stress is rough: in our test on one face of a metal, it went from 0.8 to 1.9 N/m with the mesh and the thickness.", "Layers, chains or molecules can stay where the learned potential left them, with forces under the limit, so the outer atoms' moves are unsure.", "The cut breaks no bond between nearest neighbours.", "The slab's two sides differ, so its energy and stress are their means, and any pair of numbers is in the order of the terminations.", "The slab is bare and stoichiometric. A learned potential (PET-OMat) chose its cut and starting positions, from which r²SCAN+rVV10 relaxed it, with its middle held. A reconstruction may have been missed, and no other thickness was tried.", "The values leave out spin–orbit coupling."], "values": {"mean_surface_energy_J_per_m2": 0.18, "work_function_eV": [5.22, 4.95], "mean_tensile_surface_stress_averaged_over_directions_N_per_m": 0.1, "outer_atoms_move_out_from_slab_middle_A": [{"Se": 0.02}, {"Se": 0.02}]}, "structure": {"cell": {"a": 11.3, "b": 3.665, "c": 12.692, "beta": 106.16}, "sites": [["Ge", "2e", 0.068, 0.25, 0.3678], ["Ge", "2e", 0.4198, 0.25, 0.8839], ["Ge", "2e", 0.6432, 0.25, 0.5455], ["Sb", "2e", 0.8445, 0.25, 0.0407], ["Se", "2e", 0.2713, 0.25, 0.3121], ["Se", "2e", 0.3969, 0.25, 0.0735], ["Se", "2e", 0.4426, 0.25, 0.5996], ["Se", "2e", 0.7418, 0.25, 0.2067], ["Se", "2e", 0.8466, 0.25, 0.4928], ["Se", "2e", 0.9948, 0.25, 0.8601]], "relaxed_in": "r²SCAN+rVV10", "starting_structure": "a calculated one from the Alexandria database", "slab": {"atoms": 20, "thickness_A": 12.2, "surface_cell": {"a": 3.66, "b": 11.3, "gamma": 90.0}}}, "ground_state": {"method": "r²SCAN+rVV10", "program": "dft", "energy_above_hull_meV_per_atom": 107, "magnetic_order": "none"}, "notes_on_the_results": {"notes": ["Another cut of this face gives 0.23 J/m², as the mean of its two sides."]}, "run_times": {"this_property": ["The learned potential PET-OMat, first guess at the structure, which DFT may not use (20 atoms): 9 s on 4 vCPUs (AMD EPYC).", "The learned potential PET-OMat, screening and relaxations of candidate slabs, 4 runs (at most 112 atoms): from 63 s (1 face) to 5.7 min (12 faces) on 16 vCPUs, summing to 10 min.", "r²SCAN+rVV10 relaxation in a fixed cell, 5 runs (cell with vacuum): from 59 s (20 atoms, 40 k-points, 6 steps) to 3.5 min (40 atoms, 30 k-points, 11 steps) on 16 vCPUs (AMD EPYC), summing to 11 min.", "r²SCAN+rVV10 single point, 9 runs: from 30 s (20 atoms, 75 k-points, cell with vacuum) to 87 s (40 atoms, 60 k-points, cell with vacuum) on 16 vCPUs, summing to 9.3 min.", "Together these used 8.0 vCPU-hours.", "These runs were for 5 cuts of its faces together."]}}